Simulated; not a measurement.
{"material": "amorphous Ge₂₂Sb₁₃S₄₄Se₂₁", "nominal_atomic_percent": {"Ge": 22.0, "S": 44.0, "Sb": 13.0, "Se": 21.0}, "how_its_cells_were_made": "A learned potential (a NEP) cooled 6 melts of about 99 atoms (starting temperature 1200 K) at 0.7 K/ps, under 0.3 GPa, and another, PET-MAD, annealed them. VASP, in r²SCAN+rVV10 without spin, then relaxed each glass's atoms and volume at 0 K. The melts were cooled under a load, which was chosen to bring six trial glasses near their measured densities. So fast a quench leaves more disorder than a real glass has, and the composition may really crystallise or unmix.", "cells": 6, "density": {"method": "The volume that VASP's r²SCAN+rVV10 gave after the learned potential's quench.", "known_error": "It was about 4% under the measured density in 32 chalcogenide glasses and films.", "g_per_cm3": 3.57}, "thermal_conductivity": {"method": "Calculated by the harmonic theory of Allen and Feldman, in r²SCAN+rVV10 without spin, by our plane-wave PAW DFT code. That relaxed each cell's atoms again at its volume, to 0.003 eV/Å, and found its force constants by perturbation theory, at 300 eV and Γ. They were interpolated to 4×4×4 wavevectors, with the long-ranged forces of the Born charges. A mode's diffusivity sums its couplings to the others by the heat flux, and we gave that sum's delta function a Gaussian's standard deviation of 0.5 to 0.53 meV, which is four spacings of the lower half of the modes. The modes have Bose–Einstein statistics, and the structure is frozen at every temperature. Anharmonicity, the long free paths of sound waves, any electrons' heat and a film's interfaces are left out.", "known_error": "It usually reads low, and it failed its check on changes. For about 35 chalcogenide glasses and films at room temperature, it gave a median of about 0.75 of the measured value, and 0.6 to 1.15 for eight in ten. Most bulk selenides read about 0.7, as did Ge₂Sb₂Te₅, the best-measured film, while one laboratory's films and two Te-rich glasses mostly read high. It followed the changes among bulk Ge–Ga–Se glasses, but among like tellurides it did worse than assuming none. Other temperatures are unchecked, and many such glasses soften or crystallise below 600 K.", "numerical_tests": "In tests on about ten chalcogenide cells, another k-point moved the value at 300 K by up to 4%, and the recommended 500 eV by about 1% at most. Leaving out the Born charges' forces lowered it by 2 to 6%. VASP's force constants, with our own sum, gave 7% more in one cell. Twice the atoms moved GeSe₂'s by −1 ± 3%.", "cautions": ["Some of these results are doubtful; see the notes after them."], "at_300_k_w_per_m_k": 0.168, "its_standard_error_over_the_cells": 0.004, "by_cell_at_300_k_w_per_m_k": {"1": 0.181, "2": 0.167, "3": 0.176, "4": 0.172, "5": 0.16, "6": 0.151}, "thermal_diffusivity_at_300_k_mm2_per_s": 0.129, "by_temperature_w_per_m_k": {"100 K": 0.141, "150 K": 0.155, "200 K": 0.162, "250 K": 0.166, "300 K": 0.168, "400 K": 0.17, "500 K": 0.172, "600 K": 0.172}, "notes_on_the_results": {"cautions": ["In cell 2, some interpolated modes away from Γ are imaginary, and are left out."]}}, "minimum_thermal_conductivity": {"method": "Cahill and Pohl's formula, for comparison, with the speeds of sound from Voigt's averages of VASP's r²SCAN+rVV10 elastic constants. For those a learned potential proposed how the ions follow a strain.", "known_error": "It reads high. For about 35 chalcogenides, the value at 300 K was a median 1.3 times the measured one, and 1.1 to 2.1 for eight in ten. Such cells' Young's moduli average about 14% under the measured ones, so the speeds are probably a little low.", "longitudinal_and_transverse_speeds_km_per_s": [2.46, 1.37], "at_300_k_w_per_m_k": 0.3, "at_high_temperature_w_per_m_k": 0.3}, "thermodynamics": {"method": "Our harmonic sums over the same r²SCAN+rVV10 modes of our DFT code, at constant volume.", "known_error": "They weren't checked against measurements. They leave out anharmonicity, expansion, the glass transition and the configurational entropy.", "heat_capacity_j_per_g_k": {"100 K": 0.233, "150 K": 0.294, "200 K": 0.329, "250 K": 0.35, "300 K": 0.364, "400 K": 0.378, "500 K": 0.385, "600 K": 0.389}, "vibrational_entropy_at_300_k_j_per_k_and_mole_of_atoms": 35.4, "zero_point_energy_mev_per_atom": 35.5}, "vibrations": {"method": "Our sums over the same harmonic r²SCAN+rVV10 modes and Allen–Feldman diffusivities of our DFT code, with the cells pooled. A participation ratio is 1 where all atoms share a mode's energy equally.", "known_error": "They weren't checked against measurements. In four cells of various glasses, VASP's wavenumbers agreed within about 5 cm⁻¹ (root mean square). So small a cell describes the lowest band poorly, and overstates a localised mode's participation ratio.", "columns": ["per cent of the modes", "their mean diffusivity in mm²/s", "per cent of the conductivity at 300 K", "their mean participation ratio at Γ", "per cent of the infrared intensity at Γ, by the Born charges of every cell"], "by_wavenumber_per_cm": {"0 to 50": [11.9, 0.361, 36.3, 0.37, 0.8], "50 to 100": [20.2, 0.195, 33.1, 0.41, 3.1], "100 to 150": [16.8, 0.111, 15.5, 0.36, 5.9], "150 to 200": [9.6, 0.056, 4.3, 0.21, 7.4], "200 to 250": [6.3, 0.018, 0.9, 0.07, 8.4], "250 to 300": [9.4, 0.033, 2.3, 0.1, 19.1], "300 to 350": [8.9, 0.044, 2.7, 0.11, 19.8], "350 to 400": [11.5, 0.053, 3.9, 0.13, 28.0], "400 to 450": [5.2, 0.033, 1.1, 0.1, 7.5], "450 to 500": [0.1, 0.0, 0.0, 0.02, 0.0]}}, "dielectric_response": {"method": "Perturbation theory in r²SCAN+rVV10 by our DFT code, on one shifted k-point, with the ions' part from the harmonic modes at Γ. One soft mode can dominate that part in a cell, so these are medians over every cell.", "known_error": "These weren't checked against measurements, and defect levels in a quenched cell's gap can inflate them. In 99 chalcogenide cells the electronic constant was a median 6% above that of a method in VASP, and the static one 9%.", "electronic_dielectric_constant": 5.85, "static_dielectric_constant": 9.59, "mean_born_charges_e": {"Ge": 2.61, "S": -1.5, "Sb": 2.55, "Se": -1.18}}, "run_times": ["r²SCAN+rVV10 relaxation, perturbation theory with a field and Allen–Feldman sums in our DFT code, 6 runs (95 to 101 atoms): 599 to 1,098 s each on 16 vCPUs (AMD EPYC)."]}